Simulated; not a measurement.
{"formula": "Li2CrHfS4", "space_group": "P2/m", "property": "plasma frequency and Fermi velocity", "method": {"name": "r²SCAN", "program": "The DFT code and BoltzTraP2 26.3.1", "known_error": "In our tests on 28 metals, its plasma frequencies missed the measured ones by 13% in the median and were mostly too high, most of all in the magnets Fe and FeSn, at 1.7 and 2.6 times the measured."}, "notes": ["BoltzTraP2 interpolated the bands from 518 irreducible k-points. The sums over the Fermi surface are at 300 K, without spin–orbit coupling. The plasma frequency is Drude's, unscreened. All electrons are taken to have one mean free path λ, which isn't calculated. Correlations that make electrons heavier are left out.", "These are the figures of the magnetic order that is given, and can change much with that order.", "The remaining notes are on the crystal's structure and ground state.", "Without a U, r²SCAN can turn an insulating sulfide or selenide with moments into a metal, as r²SCAN did GaV₄S₈ in our tests, though most such metals had no gap in HSE06 either.", "r²SCAN can give a metal moments that are too large, or that the real one lacks, and can choose the wrong order.", "r²SCAN puts the magnetic metals Cr, Fe and Co too low in energy beside many of their compounds, so this crystal's energy above the hull may be too high."], "caution": "Some of these results are doubtful; see the notes after them.", "values": {"plasma_frequency_eV": 1.36, "rms_fermi_velocity_1e5_m_per_s": 2.11, "resistivity_times_mean_free_path_1e-16_ohm_m2": 68.2, "lowest_plasma_frequency_eV": 0.86, "highest_plasma_frequency_eV": 1.85, "resistivity_times_mean_free_path_along_best_axis_1e-16_ohm_m2": 49.2, "resistivity_times_mean_free_path_along_worst_axis_1e-16_ohm_m2": 109}, "structure": {"cell": {"a": 6.368, "b": 3.587, "c": 6.487, "beta": 110.51}, "sites": [["Li", "1a", 0, 0, 0], ["Li", "1e", 0.5, 0.5, 0], ["Cr", "1f", 0, 0.5, 0.5], ["Hf", "1g", 0.5, 0, 0.5], ["S", "2m", 0.2388, 0, 0.7248], ["S", "2n", 0.2628, 0.5, 0.2482]], "relaxed_in": "r²SCAN", "starting_structure": "a calculated one from the Alexandria database"}, "ground_state": {"method": "r²SCAN", "program": "dft", "energy_above_hull_meV_per_atom": 33, "magnetic_order": "antiferromagnetic"}, "notes_on_the_results": {"notes": ["The plasma frequency is 1.85 eV along b, 1.18 at 18° from the normal to the bc plane and 0.86 at 18° from c, with a root mean square of 1.36. On their own k-mesh, these sums have 0.28 states per eV and atom at the Fermi level.", "The resistivity times λ is 49.2 × 10⁻¹⁶ Ω m² along b, 69.0 at 8° from the normal to the bc plane and 109 at 8° from c, with a harmonic mean of 68.2.", "In this method it has few carriers, whose number rests on a slight overlap of the bands, so these figures are only rough."]}, "run_times": {"this_property": ["r²SCAN single point with band energies, 5 runs (16 atoms, 336 k-points, spin-polarised): from 37 s (bands at 86 k-points) to 70 s (bands at 320 k-points) on 16 vCPUs (Intel Xeon), summing to 4.6 min.", "BoltzTraP2, band interpolation and Boltzmann transport, 3 runs (16 atoms, 6 bands): from 3 s (86 irreducible k-points) to 4 s (518 irreducible k-points) on 4 vCPUs, summing to 10 s.", "Together these used 74 vCPU-minutes."]}}